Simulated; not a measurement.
{"formula": "V2GeC", "space_group": "P6_3/mmc", "property": "the phonon spectrum, its stability, and the vibrational entropy and zero-point energy", "method": {"name": "harmonic phonons, starting from the crystal as relaxed in r²SCAN", "program": "dft", "settings": {"functional": "r2SCAN"}, "run_in": "r²SCAN", "by_quantity": ["standard entropy: r²SCAN, harmonic, at 298 K", "heat capacity: r²SCAN, harmonic, at constant volume, at 298 K", "highest phonon at Γ without LO–TO splitting: r²SCAN, harmonic"], "in_general": "Force constants come from frozen waves, after relaxing the crystal again if the functional is another, and the LO–TO splitting from Born charges. Anharmonicity is left out, so a structure that heat keeps stable can have imaginary modes. Soft modes depend strongly on the cell, and therefore on the functional. Nine in ten simple crystals' entropies lie within 6% of measured ones (76 tests; CRC Handbook; Robie and Hemingway, 1995). The DFT code gives the forces and Born charges. Our own scripts find the force constants and frequencies at the calculated wavevectors. phonopy interpolates between them, and the scripts sum over its modes."}, "notes": ["Harmonic phonons with r²SCAN, by frozen waves at 8 distinct wavevectors, interpolated by phonopy from a superlattice that is at least 12 Å across. The electrons are smeared by 0.15 eV, which weakens any anomaly that comes from the Fermi surface.", "Dispersion: every mode's frequency in cm⁻¹ along three lines from Γ, in the reciprocal axes of the conventional cell, up to the wave that doubles the primitive cell. A point with * is interpolated."], "structure": {"cell": {"a": 3.001, "c": 12.031}, "sites": [["V", "4f", "1/3", "2/3", 0.5888], ["Ge", "2c", "1/3", "2/3", 0.25], ["C", "2a", 0, 0, 0]], "relaxed_in": "r²SCAN", "starting_structure": "a calculated one from the Materials Project"}, "values": {"has_no_imaginary_phonon_by_r²SCAN": true, "lowest_optical_phonon_at_Γ_(negative_if_imaginary)_by_r²SCAN_in_cm⁻¹": 120, "highest_phonon_at_Γ_without_the_LO_shift_by_r²SCAN_in_cm⁻¹": 665, "lowest_phonon_among_the_waves_that_double_the_cell_(negative_if_imaginary)_by_r²SCAN_in_cm⁻¹": 67, "most_imaginary_phonon_(negative_or_0_if_there_is_none)_by_r²SCAN_in_cm⁻¹": 0, "top_of_the_phonon_spectrum_by_r²SCAN_in_cm⁻¹": 665, "mean_phonon_frequency_by_r²SCAN_in_cm⁻¹": 331, "ratio_of_the_lowest_phonon_gap's_upper_edge_to_its_lower_(1_if_there_is_no_gap)_by_r²SCAN": 1.65, "zero-point_energy_by_r²SCAN_in_meV_per_atom": 61.6, "vibrational_entropy_at_298_K_by_r²SCAN_in_J/(K·mol_of_atoms)": 20.2, "harmonic_heat_capacity_at_298_K_by_r²SCAN_in_J/(K·mol_of_atoms)": 19.8}, "notes_on_the_results": {"notes": ["Stability: no mode is imaginary at the wavevectors that were calculated, and the interpolation finds none between them, though it can miss a weak instability to a uniform strain.", "At Γ the optical modes are at 120 (×2), 124 (×2), 164 (×2), 164, 199, 258 (×2), 259 (×2), 290, 316, 347, 634, 636, 661 (×2) and 665 (×2) cm⁻¹. No mode elsewhere is higher.", "On the zone's boundary, where a wave doubles the cell, the lowest mode at each point is 67 cm⁻¹ at A, 127 cm⁻¹ at M and 128 cm⁻¹ at L. The softest has 52% of its kinetic energy on V and 42% on Ge, and moves the atoms mostly perpendicular to c.", "Branches, with each element's share of their kinetic energy: 18 from 0 to 349 cm⁻¹ (65% V, 33% Ge); 6 from 574 to 665 cm⁻¹ (93% C). The gap between them is 225 cm⁻¹ wide, and the frequency of its upper edge is 1.65 times that of its lower edge.", "The mean frequency is 331 cm⁻¹. By element it is 271 for V, 174 for Ge and 608 for C. At 298 K the root-mean-square displacement along one axis, averaged over all directions, is 0.058 Å for V, 0.070 Å for Ge and 0.063 Å for C.", "The zero-point energy is 61.6 meV per atom, and the vibrational free energy, with it, is 34 meV per atom at 298 K, −55 at 600 K and −229 at 1000 K. At 298 K the entropy is 20.2 and the heat capacity at constant volume 19.8 J/(K·mol of atoms), which is 79% of 3R. These leave out anharmonicity, thermal expansion and the electrons' part.", "Along (ζ, 0, 0), ζ = 0: 0 (×3), 120 (×2), 124 (×2), 164 (×2), 164, 199, 258 (×2), 259 (×2), 290, 316, 347, 634, 636, 661 (×2), 665 (×2); ζ = 1/8*: 58, 74, 95, 105, 121, 138, 142, 169, 180, 187, 225, 248, 262, 264, 268, 296, 328, 348, 630, 631, 656, 658, 660, 665; ζ = 1/4: 93, 104, 125, 143, 160, 174, 182, 192, 221, 229, 230, 266, 269, 269, 286, 307, 340, 346, 620, 620, 640, 647, 659, 663; ζ = 3/8*: 123, 128, 133, 168, 191, 203, 221, 229, 230, 247, 265, 266, 268, 287, 305, 315, 335, 335, 612, 612, 628, 636, 660, 661; ζ = 1/2: 126, 129, 159, 159, 198, 214, 242, 250, 255, 256, 257, 260, 269, 280, 319, 320, 325, 330, 609, 610, 624, 631, 658, 663.", "Along (ζ, ζ, 0), ζ = 0: as above; ζ = 1/6*: 96, 120, 128, 163, 165, 183, 195, 203, 224, 228, 242, 264, 277, 289, 292, 308, 340, 343, 613, 614, 644, 647, 654, 656; ζ = 1/4: 128, 141, 155, 165, 204, 207, 225, 236, 244, 251, 253, 271, 300, 302, 306, 308, 336, 339, 589, 594, 641, 644, 644, 653; ζ = 1/3*: 152 (×2), 156, 157, 207 (×2), 246 (×2), 256 (×2), 261, 261, 301 (×2), 305 (×2), 341, 345, 574, 583, 643 (×2), 646 (×2); ζ = 1/2: 126, 129, 159, 159, 198, 214, 242, 250, 255, 256, 257, 260, 269, 280, 319, 320, 325, 330, 609, 610, 624, 631, 658, 663.", "Along (0, 0, ζ), ζ = 0: as above; ζ = 1/8*: 17 (×2), 23, 110 (×2), 132 (×2), 155, 163 (×2), 207, 259 (×2), 259 (×2), 286, 318, 346, 634, 636, 661 (×2), 665 (×2); ζ = 1/4*: 34 (×2), 47, 97 (×2), 136, 141 (×2), 161 (×2), 223, 259 (×2), 259 (×2), 278, 323, 343, 634, 636, 662 (×2), 664 (×2); ζ = 3/8*: 51 (×2), 70, 83 (×2), 115, 148 (×2), 158 (×2), 238, 259 (×2), 259 (×2), 267, 328, 339, 635, 635, 662 (×2), 664 (×2); ζ = 1/2: 67 (×4), 93 (×2), 154 (×4), 253 (×2), 259 (×4), 334 (×2), 635 (×2), 663 (×4)."]}, "run_times": {"this_calculation": ["r²SCAN single point (8 atoms, 1,024 k-points): 12 s on 4 vCPUs (AMD EPYC).", "r²SCAN single point, 32 runs: from 15 s (8 atoms, 1,024 k-points) to 6.6 min (32 atoms, 256 k-points) on 16 vCPUs, summing to 67 min.", "phonopy, phonon spectrum and thermal properties from given force constants (8 atoms): 1 s on 4 vCPUs (Intel Xeon).", "phonopy, phonon dispersion from given force constants (8 atoms): 1 s on 4 vCPUs (Intel Xeon).", "Together these used 18 vCPU-hours."]}}